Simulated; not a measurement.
{"formula": "PrNi2B2C", "space_group": "I4/mmm", "property": "Raman spectrum", "method": {"name": "harmonic modes at Γ, from force constants by perturbation theory in r²SCAN", "program": "Our DFT code, with our own scripts for the modes and their symmetries", "known_error": "In our tests on 8 metals, half of 23 measured Raman lines were met within 2.1%, but three were 13 to 15% off."}, "notes": ["Only a few kinds of bond are examined in naming a mode's motion, so it may also stretch others.", "The lines' areas aren't calculated.", "The k-points can move a metal's low modes far: in our tests a denser mesh raised one by half in one metal, and made a large imaginary one real in another.", "Our tests of these vibrations against measurement had no crystal with a partly filled 4f shell in the core.", "The remaining notes are on the crystal's structure and ground state.", "Pr is calculated as trivalent, with its 4f electrons held in the core, so their moment and levels are left out. Its PAW file is pslibrary's, regenerated with an added f projector that was set by agreement with VASP."], "caution": "Some of these results are doubtful; see the notes after them.", "structure": {"cell": {"a": 3.717, "c": 9.913}, "sites": [["Pr", "2a", 0, 0, 0], ["Ni", "4d", 0, 0.5, 0.25], ["B", "4e", 0, 0, 0.3491], ["C", "2b", 0, 0, 0.5]], "relaxed_in": "r²SCAN", "starting_structure": "a calculated one from the Materials Project"}, "values": {"lines_allowed_by_symmetry": 4, "strongest_line_cm-1": null, "strongest_line_percent_of_area": null, "strongest_line_efficiency_1e-9_per_cm_per_sr": null, "total_efficiency_1e-9_per_cm_per_sr": null, "lines": [{"frequency_cm-1": 190, "symmetry": "B1g", "kinetic_energy_and_motion": "Ni 100%"}, {"frequency_cm-1": 228, "symmetry": "Eg", "kinetic_energy_and_motion": "Ni 97%"}, {"frequency_cm-1": 460, "symmetry": "Eg", "kinetic_energy_and_motion": "B 97%; turns B₂C groups"}, {"frequency_cm-1": 826, "symmetry": "A1g", "kinetic_energy_and_motion": "B 100%; stretches B–C symmetrically"}], "optical_modes_by_where_symmetry_allows_them": {"Raman": "A1g + B1g + 2Eg", "infrared": "3A2u + 3Eu"}}, "ground_state": {"method": "r²SCAN", "program": "our DFT code", "energy_above_hull_meV_per_atom": 0, "magnetic_order_without_4f_moments": "none"}, "notes_on_the_results": {"notes": ["In r²SCAN the crystal has no gap, so any laser would be in resonance.", "A separate calculation of its harmonic spectrum, by frozen waves, found no imaginary mode at its own wavevectors."]}, "run_times": {"this_property": ["Our DFT code, r²SCAN DFPT Γ-point phonons with their ground state (6 atoms, 1,600 k-points): 4.0 min on 16 vCPUs (Intel Xeon)."]}}